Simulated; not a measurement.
{"formula": "Cd3Te2Se", "space_group": "Cc", "property": "point defect", "of": {"defect": "Te vacancy", "site": ["Te", "4a", 0.3844, 0.2533, 0.6368]}, "method": {"name": "DD-RSH-CAM supercell at one k-point, with the atoms held where r²SCAN+rVV10 left them after a search in PBEsol, and corrected for its size", "program": "VASP 6.6.1, with our DFT code for the band gap and the permittivities, and pydefect 0.10.1 for the correction", "known_error": "Seven anion vacancies' levels were 0.2 eV from measured ones on average."}, "notes": ["The remaining notes are on the crystal's structure and ground state.", "Without spin–orbit coupling, a narrow gap in r²SCAN+rVV10 of a compound of Sb, Te, Hg or Tl can be too wide as well as too narrow.", "With spin–orbit coupling a gap in r²SCAN+rVV10 is usually too narrow, so it needn't be nearer the real one than the gap without."], "caution": "Some of these results are doubtful; see the notes after them.", "structure": {"cell": {"a": 7.808, "b": 13.531, "c": 7.801, "beta": 109.37}, "sites": [["Cd", "4a", 0, 0.0756, 0], ["Cd", "4a", 0.0038, 0.2404, 0.5182], ["Cd", "4a", 0.0236, 0.4164, 0.0196], ["Te", "4a", 0.3831, 0.0846, 0.1373], ["Te", "4a", 0.3844, 0.2533, 0.6368], ["Se", "4a", 0.3839, 0.42, 0.138]], "relaxed_in": "r²SCAN+rVV10", "starting_structure": "a calculated one from the Alexandria database"}, "values": {"host_band_gap_eV": 1.88, "stable_charges": [2, 0], "further_charges_may_be_stable": true, "transition_levels": [{"charges": "+2/0", "above_valence_band_eV": 1.19, "below_conduction_band_eV": 0.69}]}, "ground_state": {"method": "r²SCAN+rVV10", "program": "our DFT code", "energy_above_hull_meV_per_atom": 7, "magnetic_order": "none"}, "notes_on_the_results": {"notes": ["Charges from +2 to 0 were calculated, in a supercell of 48 atoms whose images lie 11.9 Å apart. There, at one mean-value k-point, away from Γ, VASP relaxed eight defect structures with PBEsol, and then, with r²SCAN+rVV10, the best at each charge that the defect held. A relaxation stops, often at its first step in the second functional, once it is predicted to gain under 4 meV more in the first or 8 meV in the second, and that gain is counted. One that runs out of steps may have up to 50 meV left. The size correction (after Kumagai and Oba) uses a static permittivity of 10.4. Of two sites it is on the one that is lowest at a charge of +2, by 0.00 eV in PBEsol. Its other charges were started only there, and on another site its levels may differ.", "VASP then ran DD-RSH-CAM on three of the defect's structures and on the perfect cell, with the atoms held. Those are the states that were stable in r²SCAN or might become so, and the hybrid hasn't tested any other charge. The valence-band top is the perfect cell's highest level, moved by r²SCAN's step from its k-point to the true top, and the gap of 1.9 eV is DD-RSH-CAM's by our DFT code. These values leave out spin–orbit coupling, which narrows the ground state's gap by 0.21 eV. DD-RSH-CAM's share of exact exchange falls from 100% at short range to 14% at long range, which is the inverse of the crystal's electronic permittivity, and is half way between at 0.4 Å.", "As the Fermi level rises through the gap, the defect's charge goes from +2 to 0. (+2/0) lies 1.19 eV above the valence-band top and 0.69 eV below the conduction-band bottom. It takes more than one electron at once (negative U), and there the charge +1 lies 0.45 eV higher. No negative state was found to be stable in the gap.", "Counting from the valence-band top, the study from r²SCAN+rVV10's energies, in HSE06's gap of 1.5 eV, has (+2/0) at 0.80 eV. That puts (+2/0) 0.66 eV below HSE06's conduction-band bottom.", "At a charge of +2, its 4 nearest Cd (at first 2.81 Å away) move about 0.65 Å outwards. At a charge of 0, its 4 nearest Cd (at first 2.81 Å away) move by up to 0.5 Å outwards and 0.9 Å inwards.", "No run was made at a negative charge, since the search stops where PBEsol shows no level of the defect's own for more electrons, so such a state isn't ruled out."]}, "run_times": {"this_property": ["Our DFT code, r²SCAN DFPT permittivity and Born charges with their ground state (12 atoms, 4×4×4 k-mesh, 6×6×6 k-mesh for the density and further k-points of its own for the field's response): 8.2 min on 16 vCPUs (Intel Xeon).", "Our DFT code, RPA@r²SCAN dielectric matrix at one q-point with its ground state (12 atoms, 1 k-point, 1,622 empty bands, 150 eV screening cutoff): 39 s on 16 vCPUs (AMD EPYC).", "Our DFT code, DD-RSH-CAM single point (12 atoms, 36 k-points): 2.8 min on 16 vCPUs (AMD EPYC).", "Our DFT code, r²SCAN single point, 2 runs (12 atoms): 49 s (3×3×3 k-mesh) and 52 s (108 k-points) on 4 vCPUs.", "Our DFT code, r²SCAN single point with band energies, 2 runs (12 atoms, 3×3×3 k-mesh): 15 s (bands at 5 k-points) and 65 s (bands at 80 k-points) on 4 vCPUs.", "Our DFT code, HSE06 single point (12 atoms, 36 k-points): 3.1 min on 16 vCPUs (AMD EPYC).", "Our DFT code, r²SCAN single point with band energies (12 atoms, 60 k-points, bands at 4 k-points): 60 s on 4 vCPUs (Intel Xeon Platinum 8259CL).", "Our DFT code, r²SCAN DFPT Γ-point phonons, permittivity and Born charges with their ground state (12 atoms, 4×4×4 k-mesh, 6×6×6 k-mesh for the density and further k-points of its own for the field's response): 17 s on one H100 GPU.", "pydefect, finite-size charge corrections, 9 runs: 2 s each on 4 vCPUs (Intel Xeon), summing to 18 s.", "Its runs, timed or not, include those on the perfect crystal, and the semilocal search for the defect's structures."]}}